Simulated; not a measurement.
{"formula": "Sc2Se2S", "space_group": "C2/m", "property": "electric field gradients and quadrupole couplings", "method": {"name": "r²SCAN", "program": "dft", "known_error": "In our tests on 74 crystals, 83 quadrupole couplings of various elements lay typically 10% from the measured ones, and within 25% four times in five, though small ones can be far off."}, "notes": ["The gradients are for atoms at rest. Vzz is the tensor's principal value of largest size. A coupling is the size of eQVzz/h, for the isotope's tabulated quadrupole moment Q (Stone, IAEA, INDC(NDS)-0833, 2021). A site's number counts its element's sites in the structure's order."], "structure": {"cell": {"a": 6.526, "b": 11.458, "c": 6.487, "beta": 107.19}, "sites": [["Sc", "2a", 0, 0, 0], ["Sc", "2d", 0, 0.5, 0.5], ["Sc", "4g", 0, 0.3375, 0], ["Se", "8j", 0.2423, 0.164, 0.2519], ["S", "4i", 0.2745, 0, 0.7683]], "relaxed_in": "r²SCAN", "starting_structure": "a calculated one, made by putting other elements into a structure from the Materials Project or the Crystallography Open Database and relaxing it with the learned potential PET-OMat"}, "values": {"sites": {"Sc1": {"Vzz_1e21_V_per_m2": 2.49, "asymmetry": 0.04, "Vzz_axis": "towards a neighbouring S", "isotope": "45Sc", "quadrupole_coupling_size_MHz": 13.3, "highest_NQR_line_MHz": 2.84}, "Sc2": {"Vzz_1e21_V_per_m2": -1.09, "asymmetry": 0.01, "Vzz_axis": "towards a neighbouring S", "isotope": "45Sc", "quadrupole_coupling_size_MHz": 5.8, "highest_NQR_line_MHz": 1.24}, "Sc3": {"Vzz_1e21_V_per_m2": -1.57, "asymmetry": 0.17, "Vzz_axis": "towards a neighbouring Se", "isotope": "45Sc", "quadrupole_coupling_size_MHz": 8.34, "highest_NQR_line_MHz": 1.78}, "Se": {"Vzz_1e21_V_per_m2": 4.58, "asymmetry": 0.11}, "S": {"Vzz_1e21_V_per_m2": 2.03, "asymmetry": 0.71, "isotope": "33S", "quadrupole_coupling_size_MHz": 3.41, "highest_NQR_line_MHz": 1.84}}}, "ground_state": {"method": "r²SCAN", "program": "dft", "energy_above_hull_meV_per_atom": 8, "magnetic_order": "none"}, "notes_on_the_results": {"notes": ["The remaining notes are on the crystal's structure and ground state.", "At its size, the gap in r²SCAN is typically 20 to 40% too narrow, by our tests, and can be under half the real one."]}, "run_times": {"this_property": ["r²SCAN single point with electric field gradients (10 atoms, 192 k-points): 9 s on 4 vCPUs (AMD EPYC)."]}}